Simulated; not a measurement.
{"material": "amorphous Zn₅₂Ga₄₈ oxide", "nominal_atomic_percent": {"Ga": 21.43, "O": 55.36, "Zn": 23.21}, "how_its_cells_were_made": "The learned potential PET-MAD-S 1.6 cooled 6 melts of about 103 atoms (starting temperature 2900 to 3300 K) at 63 to 72 K/ps, with its pressure corrected to DFT's, to 45% of their starting temperature, and then to 300 K in a few ps. VASP, in r²SCAN+rVV10 without spin, then relaxed each glass's atoms and volume at 0 K. Springs kept the hot anions from pairing. So fast a quench leaves more disorder than a real glass has, and the composition may really crystallise or unmix.", "cell": "Number 1 of 6. One cell's values scatter about the glass's.", "atoms_in_the_cell": {"Ga": 22, "O": 57, "Zn": 24}, "structure": {"method": "A learned potential's quench, last relaxed in r²SCAN+rVV10 by our DFT code.", "cubic_cell_side_angstrom": 10.807, "positions_angstrom": {"Ga": [[8.94, 3.99, 10.4], [4.32, 3.5, 0.13], [6.41, 10.44, 9.68], [10.55, 9.68, 6.96], [3.63, 8.42, 9.86], [8.38, 5.02, 4.05], [5.95, 3.02, 3.23], [5.56, 7.1, 7.55], [3.9, 1.02, 1.96], [7.91, 1.32, 7.32], [10.19, 6.74, 1.05], [10.69, 9.78, 1.78], [4.21, 0.89, 5.45], [6.22, 4.06, 6.23], [4.94, 1.87, 8.27], [1.65, 1.28, 5.93], [5.89, 9.72, 6.74], [2.18, 6.51, 3.59], [6.34, 10.79, 3.41], [3.41, 5.11, 8.74], [0.96, 6.73, 6.75], [10.76, 2.25, 8.33]], "O": [[4.51, 8.51, 6.98], [10.51, 3.39, 6.92], [7.15, 1.58, 2.98], [8.44, 2.61, 0.62], [10.04, 6.44, 7.54], [0.93, 6.54, 4.96], [2.41, 9.62, 9.25], [8.78, 6.78, 3.83], [7.88, 4.7, 5.81], [5.74, 10.67, 5.15], [5.24, 3.82, 4.75], [5.75, 1.32, 9.86], [3.28, 7.83, 0.73], [4.17, 6.79, 9.06], [9.51, 8.41, 1.26], [6.32, 7.5, 1.49], [2.67, 10.54, 5.4], [9.7, 9.21, 8.57], [1.22, 8.52, 7.12], [8.85, 5.56, 0.66], [8.08, 4.17, 8.8], [0.27, 10.36, 0.05], [0.51, 2.83, 1.65], [0.44, 0.56, 7.08], [7.66, 9.52, 3.43], [5.29, 5.27, 7.3], [5.12, 10.33, 2.09], [0.92, 2.11, 4.5], [7.69, 10.46, 0.2], [4.34, 3.47, 8.99], [2.55, 4.71, 3.48], [4.45, 0.34, 7.38], [5.35, 9.02, 9.9], [3.42, 7.83, 3.59], [4.26, 1.7, 3.71], [7.1, 10.5, 7.92], [8.64, 1.25, 5.65], [9.62, 9.16, 5.47], [5.25, 2.67, 1.52], [6.38, 2.44, 7.17], [0.69, 8.85, 3.12], [0.56, 6.98, 10.36], [9.13, 1.43, 8.71], [7.0, 8.09, 6.51], [3.17, 1.85, 0.44], [9.99, 0.47, 2.7], [2.77, 4.66, 10.59], [0.82, 6.12, 2.13], [1.5, 1.93, 9.19], [2.34, 0.03, 2.26], [9.7, 3.79, 3.67], [1.89, 5.54, 7.82], [5.66, 4.99, 0.04], [10.64, 3.87, 9.73], [7.05, 4.5, 2.92], [3.18, 2.33, 6.2], [6.96, 6.9, 8.83]], "Zn": [[9.34, 10.76, 9.95], [2.41, 9.52, 3.71], [4.59, 8.35, 2.09], [6.37, 4.83, 9.05], [5.9, 7.14, 10.45], [9.96, 2.63, 5.24], [9.35, 2.35, 2.25], [9.1, 10.71, 4.33], [2.03, 0.47, 10.3], [10.4, 7.76, 4.2], [9.14, 4.7, 7.28], [7.79, 8.11, 4.8], [2.89, 9.59, 7.23], [6.84, 1.64, 0.76], [0.32, 5.56, 9.05], [3.3, 3.49, 4.66], [0.71, 4.22, 2.97], [1.07, 1.34, 2.75], [6.97, 5.59, 1.41], [0.58, 8.77, 9.59], [1.4, 3.1, 10.78], [8.5, 7.73, 7.97], [2.19, 6.29, 0.66], [7.66, 8.91, 1.51]]}}, "density": {"method": "The volume that VASP's r²SCAN+rVV10 gave after the learned potential's quench.", "known_error": "It was 4% from the measured density (root mean square) in 45 oxide glasses and dense films.", "g_per_cm3": 5.28}, "thermal_conductivity": {"method": "Calculated by the harmonic theory of Allen and Feldman, in r²SCAN+rVV10 without spin, by our plane-wave PAW DFT code. That relaxed the cell's atoms again at its volume, to 0.003 eV/Å, and found its force constants by perturbation theory, at 500 eV and Γ. They were interpolated to 4×4×4 wavevectors, with the long-ranged forces of the Born charges. A mode's diffusivity sums its couplings to the others by the heat flux, and we gave that sum's delta function a Gaussian's standard deviation of 0.97 meV, which is four spacings of the lower half of the modes. The modes have Bose–Einstein statistics, and the structure is frozen at every temperature. Anharmonicity, the long free paths of sound waves, any electrons' heat and a film's interfaces are left out.", "known_error": "It usually reads low, and it failed its check on films. For about 55 bulk oxide glasses at room temperature, it gave a median 0.8 of the measured value, and 0.65 to 1.1 for eight in ten. About a quarter of those were measured as diffusivities, which we multiplied by our own heat capacities. For 19 oxide and nitride films the median was 0.8 too, but that range was 0.5 to 1.6, and it predicted the changes between one laboratory's films no better than assuming none. In–Zn and In–Ga–Zn oxides read 0.45 to 0.75, and no oxide of Hf or Zr could be checked. Other temperatures are nearly unchecked, and the cold values can be much lower still, as Si₃N₄'s was at 100 K.", "at_300_k_w_per_m_k": 0.778, "along_x_y_and_z_at_300_k_w_per_m_k": [0.759, 0.807, 0.768], "by_temperature_w_per_m_k": {"100 K": 0.465, "150 K": 0.596, "200 K": 0.68, "250 K": 0.738, "300 K": 0.778, "400 K": 0.827, "500 K": 0.853, "600 K": 0.869}}, "dielectric_response": {"method": "Perturbation theory in r²SCAN+rVV10 by our DFT code, on a shifted 2×2×2 mesh, with the ions' part from the harmonic modes at Γ. One soft mode can dominate that part in a cell.", "known_error": "These weren't themselves checked against measurements. In 356 oxide cells both constants were a median 2% above those of a method in VASP, whose static constant erred by about 25% against measured oxides. That one was 1.6 to 1.8 times too high for five of nine films with much La or Zr, and only 0.4 to 0.6 of the four highest measured constants, those of Nb₂O₅, SrTa₂O₆, LaLuO₃ and a bismuth borate.", "electronic_dielectric_constant": 3.74, "static_dielectric_constant": 11.7, "mean_born_charges_e": {"Ga": 2.86, "O": -1.99, "Zn": 2.1}}, "run_times": ["r²SCAN+rVV10 relaxation, perturbation theory with a field and Allen–Feldman sums in our DFT code (103 atoms): 649 s on 16 vCPUs (AMD EPYC)."]}